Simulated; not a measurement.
{"formula": "Ag2Zn4Ga", "space_group": "C2/m", "property": "electric field gradients and quadrupole couplings", "method": {"name": "r²SCAN", "program": "dft", "known_error": "In our tests on 74 crystals, 83 quadrupole couplings of various elements lay typically 10% from the measured ones, and within 25% four times in five, though small ones can be far off."}, "notes": ["The gradients are for atoms at rest. Vzz is the tensor's principal value of largest size. A coupling is the size of eQVzz/h, for the isotope's tabulated quadrupole moment Q (Stone, IAEA, INDC(NDS)-0833, 2021). A site's number counts its element's sites in the structure's order."], "caution": "Some of these results are doubtful; see the notes after them.", "structure": {"cell": {"a": 5.218, "b": 8.432, "c": 5.3, "beta": 105.79}, "sites": [["Ag", "2a", 0, 0, 0], ["Ag", "2d", 0, 0.5, 0.5], ["Zn", "8j", 0.2018, 0.2302, 0.7306], ["Ga", "2b", 0, 0.5, 0]], "relaxed_in": "r²SCAN", "starting_structure": "a calculated one from the Alexandria database"}, "values": {"sites": {"Ag1": {"Vzz_1e21_V_per_m2": 4.43, "asymmetry": 0.22}, "Ag2": {"Vzz_1e21_V_per_m2": 5.59, "asymmetry": 0.28}, "Zn": {"Vzz_1e21_V_per_m2": 3.43, "asymmetry": 0.17, "isotope": "67Zn", "quadrupole_coupling_size_MHz": 10.1, "highest_NQR_line_MHz": 3.02}, "Ga": {"Vzz_1e21_V_per_m2": -3.74, "asymmetry": 0.98, "isotope": "69Ga", "quadrupole_coupling_size_MHz": 15.5, "highest_NQR_line_MHz": 8.89}}}, "ground_state": {"method": "r²SCAN", "program": "dft", "energy_above_hull_meV_per_atom": 70, "magnetic_order": "none"}, "notes_on_the_results": {"notes": ["By Löwdin's projections, Ga's p orbital along the axis of Vzz holds 1.17 electrons, and the two across it 1.12 each on average. These counts move charge from anions to cations, so they compare only between sites with like neighbours, and to about 0.03 electron. In our tests an imbalance of under 0.2 electron followed the gradient poorly.", "At Ag1, Ag2 and Zn, a coarser mesh of k-points may change the gradient by up to a quarter, or by 0.04 × 10²¹ V/m² where it is small.", "Where the asymmetry is near 1, Vzz's sign and axis say little.", "The remaining notes are on the crystal's structure and ground state.", "The crystal's relaxation began in space group P-1 with 7 atoms in the primitive cell, and ended within 0.03 Å of the higher symmetry of space group C2/m."]}, "run_times": {"this_property": ["r²SCAN single point with electric field gradients, 2 runs (7 atoms): 57 s (1,820 k-points) and 73 s (3,978 k-points) on 16 vCPUs (Intel Xeon).", "r²SCAN single point (7 atoms, 864 k-points): 39 s on 16 vCPUs (Intel Xeon).", "Together these used 45 vCPU-minutes."]}}